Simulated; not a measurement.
{"formula": "Y2TaRu5B2", "space_group": "P4/mbm", "property": "Bader charges", "method": {"name": "r²SCAN, with Bader's analysis of the density", "program": "our DFT code", "known_error": "In our tests on over 100 crystals, our DFT code's and VASP's mean charges of an element differed by 0.01 e in the median, and by about 0.3 e at most, in perchlorates, where our DFT code's match a calculation with all the electrons."}, "notes": ["Sites are numbered by element in the order of the structure's list, and are given only where an element's atoms differ by 0.05 e or more.", "A Bader charge is not an oxidation state: in a salt it's usually smaller, and in an alloy it also counts how the atoms share the space.", "Our own script averages the atoms' charges, and gives any maximum of the density on a bond between two like atoms of a non-metal or metalloid to those atoms.", "Electrons between the atoms, as in an electride, count as an atom's unless the density has a maximum there.", "The values leave out spin–orbit coupling."], "values": {"mean_charges_e": {"Y": 1.62, "Ta": 1.15, "Ru": -0.73, "B": -0.38}, "charges_of_unlike_sites_e": {"Ru1": -0.46, "Ru2": -0.79}, "mean_basin_volumes_Å3": {"Y": 12.9, "Ta": 14.0, "Ru": 17.5, "B": 8.4}}, "structure": {"cell": {"a": 9.628, "c": 3.111}, "sites": [["Y", "4g", 0.175, 0.675, 0], ["Ta", "2a", 0, 0, 0], ["Ru", "2c", 0, 0.5, 0.5], ["Ru", "8j", 0.0708, 0.2178, 0.5], ["B", "4g", 0.3796, 0.8796, 0]], "relaxed_in": "r²SCAN", "starting_structure": "a calculated one from the Alexandria database"}, "ground_state": {"method": "r²SCAN", "program": "our DFT code", "energy_above_hull_meV_per_atom": 0, "magnetic_order": "none"}, "run_times": {"this_property": ["Our DFT code, r²SCAN single point with Bader charges (20 atoms, 324 k-points): 30 s on 16 vCPUs (AMD EPYC)."]}}